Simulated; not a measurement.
{"formula": "Cr2TiTe4", "space_group": "C2/m", "property": "plasma frequency and Fermi velocity", "method": {"name": "r²SCAN+rVV10", "program": "The DFT code and BoltzTraP2 26.3.1", "known_error": "In our tests on 28 metals, its plasma frequencies missed the measured ones by 13% in the median and were mostly too high, most of all in the magnets Fe and FeSn, at 1.7 and 2.6 times the measured."}, "notes": ["BoltzTraP2 interpolated the bands from 2684 irreducible k-points. The sums over the Fermi surface are at 300 K, without spin–orbit coupling. The plasma frequency is Drude's, unscreened. All electrons are taken to have one mean free path λ, which isn't calculated. Correlations that make electrons heavier are left out.", "These are the figures of the magnetic order that is given, and can change much with that order.", "The remaining notes are on the crystal's structure and ground state.", "r²SCAN+rVV10 can give a metal moments that are too large, or that the real one lacks, and can choose the wrong order."], "caution": "Some of these results are doubtful; see the notes after them.", "structure": {"cell": {"a": 14.369, "b": 3.937, "c": 7.02, "beta": 118.48}, "sites": [["Cr", "4i", 0.2594, 0, 0.2761], ["Ti", "2a", 0, 0, 0], ["Te", "4i", 0.1235, 0, 0.45], ["Te", "4i", 0.3667, 0, 0.0315]], "relaxed_in": "r²SCAN+rVV10", "starting_structure": "a calculated one from the Materials Project"}, "values": {"plasma_frequency_eV": 1.04, "rms_fermi_velocity_1e5_m_per_s": 2.42, "resistivity_times_mean_free_path_1e-16_ohm_m2": 119, "lowest_plasma_frequency_eV": 0.78, "highest_plasma_frequency_eV": 1.18, "resistivity_times_mean_free_path_along_best_axis_1e-16_ohm_m2": 94.8, "resistivity_times_mean_free_path_along_worst_axis_1e-16_ohm_m2": 206, "spin_polarisation_of_current_percent": 100}, "ground_state": {"method": "r²SCAN+rVV10", "program": "dft", "energy_above_hull_meV_per_atom": 0, "magnetic_order": "ferromagnetic"}, "notes_on_the_results": {"notes": ["The plasma frequency is 1.18 eV along b, 1.13 at 26° from the normal to the bc plane and 0.78 at 26° from c, with a root mean square of 1.04.", "The resistivity times λ is 94.8 × 10⁻¹⁶ Ω m² along b, 102 at 27° from the normal to the bc plane and 206 at 27° from c, with a harmonic mean of 119.", "The mean plasma frequency is 1.04 eV for the majority spin and 0.02 eV for the minority spin, which add in squares. In these sums the two spins have 0.18 and 0.00 states per eV and atom. With one relaxation time, the current's spin polarisation is 100%, in favour of the majority spin.", "In this method it has few carriers, whose number rests on a slight overlap of the bands, so these figures are only rough.", "The remaining notes are on the crystal's structure and ground state.", "An estimate puts this formula's other structure higher. It rests on a stored DFT result in the DFT code's r²SCAN, shifted by a fit to the scale of the DFT code's r²SCAN+rVV10. Only the shift depends on a structure that a learned potential relaxed."]}, "run_times": {"this_property": ["r²SCAN+rVV10 single point with band energies, 11 runs (7 atoms, 512 k-points, spin-polarised): from 18 s (bands at 137 k-points) to 37 s (bands at 671 k-points) on 16 vCPUs (AMD EPYC), summing to 5.5 min.", "BoltzTraP2, band interpolation and Boltzmann transport, 4 runs (7 atoms, 8 bands): from 3 s (137 irreducible k-points) to 34 s (2,684 irreducible k-points) on 4 vCPUs (AMD EPYC), summing to 46 s.", "Together these used 91 vCPU-minutes."]}}